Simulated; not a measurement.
{"formula": "Cr4V2O9", "space_group": "P-3c1", "property": "phonon spectrum", "method": {"name": "harmonic phonons by finite displacements in r²SCAN+U", "program": "The DFT code for the forces and phonopy 4.13 for the interpolation, with our own scripts for the force constants and sums", "known_error": "In our tests of r²SCAN on magnetic insulators, mostly with a U, the highest optical frequency at Γ, without any longitudinal shift, was typically 1% from the measured one and at worst 35% (17 crystals), and the entropy, which lacks the spins' part, up to 22% too low (4)."}, "notes": ["The force constants are from frozen waves at 4 distinct wavevectors, on a superlattice that is at least 9 Å across.", "The LO–TO splitting is from Born charges and ε∞ found by perturbation theory with PBEsol+U, on the crystal as relaxed in PBEsol+U, with a U of 2.8 eV on Cr and 2.4 eV on V, so the longitudinal modes and the highest frequency are less sure than the rest.", "On a superlattice under 10 Å across the displacements may be off by 5% or more, since it has few of the long waves on which they rest.", "The sums over the modes are given whether or not the crystal survives to each temperature, and leave out anharmonicity, thermal expansion and the spins' part.", "An instability between the calculated wavevectors could be missed, as could a weak one to a uniform strain.", "The Debye temperature is that of a Debye spectrum with the same mean frequency, and can lie far from the usual one, which rests on the sound waves.", "The dispersion's lines are in the reciprocal axes of the conventional cell, and run from Γ up to the wave that doubles the primitive cell. A point with * is interpolated, which is least sure for the lowest branches, and can make a real mode imaginary. At ζ = 0 the longitudinal modes have their shift for that direction. On a superlattice under 10 Å across, a low mode with * can be off by half or more, as one was in our test of HfVGe.", "The remaining notes are on the crystal's structure and ground state.", "In our tests on oxides, the gap in r²SCAN with a U missed measured ones by 0.5 eV on average, and was about as often too wide as too narrow.", "r²SCAN+U can choose the wrong magnetic order, or give one to a crystal that really has none."], "values": {"has_imaginary_modes": false, "highest_frequency_cm-1": 705, "optical_frequencies_at_gamma_cm-1": [97, 97, 117, 117, 184, 189, 204, 204, 222, 222, 224, 237, 252, 272, 272, 278, 290, 290, 292, 300, 300, 300, 300, 300, 329, 329, 332, 332, 343, 349, 349, 352, 352, 369, 377, 377, 385, 385, 388, 399, 399, 402, 402, 406, 406, 407, 407, 429, 436, 437, 440, 440, 442, 442, 444, 481, 481, 487, 487, 504, 504, 506, 506, 519, 528, 561, 566, 575, 575, 581, 581, 585, 585, 590, 590, 590, 595, 595, 595, 595, 607, 612, 672, 680, 688, 692, 701], "frequencies_at_zone_boundary_cm-1": {"A": [53, 53, 53, 53, 99, 99, 161, 161, 161, 161, 228, 228, 245, 245, 257, 257, 257, 257, 286, 286, 286, 286, 290, 290, 309, 309, 319, 319, 319, 319, 344, 344, 344, 344, 362, 362, 362, 362, 395, 395, 395, 395, 401, 401, 404, 404, 404, 404, 411, 411, 418, 418, 441, 441, 441, 441, 448, 448, 484, 484, 484, 484, 505, 505, 505, 505, 540, 540, 577, 577, 577, 577, 582, 582, 588, 588, 588, 588, 595, 595, 595, 595, 610, 610, 675, 675, 690, 690, 701, 701], "M": [143, 147, 165, 166, 171, 171, 178, 178, 190, 200, 203, 215, 221, 226, 226, 228, 238, 246, 248, 249, 278, 280, 288, 296, 297, 299, 300, 314, 317, 329, 342, 346, 351, 354, 365, 369, 372, 373, 374, 375, 380, 383, 386, 388, 399, 402, 404, 407, 426, 428, 429, 430, 436, 438, 444, 451, 465, 466, 476, 491, 493, 498, 508, 513, 515, 528, 531, 543, 544, 546, 546, 550, 554, 554, 559, 568, 568, 574, 618, 624, 629, 635, 645, 646, 648, 660, 665, 677, 682, 683], "L": [146, 146, 164, 164, 168, 168, 181, 181, 200, 200, 208, 208, 213, 213, 234, 234, 238, 238, 261, 261, 274, 274, 286, 286, 291, 291, 314, 314, 332, 332, 337, 337, 355, 355, 365, 365, 373, 373, 376, 376, 384, 384, 385, 385, 396, 396, 415, 415, 421, 421, 430, 430, 438, 438, 446, 446, 466, 466, 480, 480, 499, 499, 513, 513, 518, 518, 536, 536, 543, 543, 551, 551, 554, 554, 562, 562, 571, 571, 620, 620, 633, 633, 645, 645, 652, 652, 675, 675, 680, 680]}, "dispersion_cm-1": {"(ζ, 0, 0)": {"ζ = 0": [0, 0, 0, 97, 97, 117, 117, 184, 189, 204, 208, 222, 222, 224, 237, 252, 272, 272, 278, 290, 291, 292, 299, 300, 300, 300, 300, 329, 329, 332, 335, 343, 349, 349, 352, 352, 369, 377, 380, 385, 385, 388, 399, 400, 402, 402, 406, 406, 407, 412, 429, 436, 437, 440, 442, 442, 444, 446, 481, 482, 487, 487, 504, 506, 506, 519, 528, 561, 562, 566, 575, 575, 581, 585, 585, 588, 590, 590, 594, 595, 595, 595, 607, 612, 672, 680, 685, 688, 692, 701], "ζ = 1/4*": [82, 86, 128, 130, 134, 142, 158, 208, 208, 209, 215, 216, 219, 221, 227, 241, 249, 257, 261, 264, 269, 279, 285, 293, 301, 308, 310, 311, 321, 334, 339, 348, 348, 353, 358, 361, 369, 369, 378, 382, 389, 389, 392, 396, 400, 404, 406, 407, 411, 414, 425, 428, 434, 438, 443, 448, 462, 468, 482, 484, 486, 502, 506, 512, 515, 526, 528, 538, 556, 557, 559, 561, 564, 568, 571, 575, 577, 583, 603, 608, 612, 615, 627, 636, 667, 672, 680, 681, 686, 688], "ζ = 1/2": [143, 147, 165, 166, 171, 171, 178, 178, 190, 200, 203, 215, 221, 226, 226, 228, 238, 246, 248, 249, 278, 280, 288, 296, 297, 299, 300, 314, 317, 329, 342, 346, 351, 354, 365, 369, 372, 373, 374, 375, 380, 383, 386, 388, 399, 402, 404, 407, 426, 428, 429, 430, 436, 438, 444, 451, 465, 466, 476, 491, 493, 498, 508, 513, 515, 528, 531, 543, 544, 546, 546, 550, 554, 554, 559, 568, 568, 574, 618, 624, 629, 635, 645, 646, 648, 660, 665, 677, 682, 683]}, "(ζ, ζ, 0)": {"ζ = 0": [0, 0, 0, 97, 97, 117, 117, 184, 189, 204, 208, 222, 222, 224, 237, 252, 272, 272, 278, 290, 291, 292, 299, 300, 300, 300, 300, 329, 329, 332, 335, 343, 349, 349, 352, 352, 369, 377, 380, 385, 385, 388, 399, 400, 402, 402, 406, 406, 407, 412, 429, 436, 437, 440, 442, 442, 444, 446, 481, 482, 487, 487, 504, 506, 506, 519, 528, 561, 562, 566, 575, 575, 581, 585, 585, 588, 590, 590, 594, 595, 595, 595, 607, 612, 672, 680, 685, 688, 692, 701], "ζ = 1/3*": [163, 163, 166, 172, 172, 179, 185, 185, 192, 192, 201, 201, 213, 213, 216, 234, 234, 237, 254, 254, 267, 272, 272, 287, 318, 318, 326, 328, 328, 337, 341, 341, 352, 357, 357, 365, 367, 369, 369, 377, 377, 385, 385, 390, 390, 391, 398, 408, 414, 414, 436, 436, 443, 449, 462, 462, 472, 472, 486, 486, 491, 491, 508, 516, 520, 522, 525, 525, 531, 531, 549, 550, 550, 555, 561, 561, 562, 568, 627, 627, 635, 635, 643, 658, 663, 663, 663, 669, 669, 678], "ζ = 1/2": [143, 147, 165, 166, 171, 171, 178, 178, 190, 200, 203, 215, 221, 226, 226, 228, 238, 246, 248, 249, 278, 280, 288, 296, 297, 299, 300, 314, 317, 329, 342, 346, 351, 354, 365, 369, 372, 373, 374, 375, 380, 383, 386, 388, 399, 402, 404, 407, 426, 428, 429, 430, 436, 438, 444, 451, 465, 466, 476, 491, 493, 498, 508, 513, 515, 528, 531, 543, 544, 546, 546, 550, 554, 554, 559, 568, 568, 574, 618, 624, 629, 635, 645, 646, 648, 660, 665, 677, 682, 683]}, "(0, 0, ζ)": {"ζ = 0": [0, 0, 0, 97, 97, 117, 117, 184, 189, 204, 204, 222, 222, 226, 237, 252, 272, 272, 278, 290, 290, 292, 299, 299, 300, 300, 300, 329, 329, 332, 332, 344, 349, 349, 352, 352, 369, 377, 377, 385, 385, 399, 399, 402, 402, 406, 406, 407, 407, 413, 429, 437, 437, 440, 440, 442, 442, 444, 481, 481, 487, 487, 504, 504, 506, 506, 528, 561, 566, 575, 575, 581, 581, 585, 585, 590, 590, 590, 595, 595, 595, 595, 607, 612, 668, 672, 684, 688, 692, 701], "ζ = 1/4*": [26, 26, 51, 78, 78, 135, 135, 144, 186, 186, 219, 227, 238, 238, 238, 250, 269, 269, 281, 287, 287, 292, 292, 296, 297, 309, 309, 327, 327, 329, 335, 335, 350, 350, 354, 354, 371, 371, 383, 390, 390, 399, 399, 402, 402, 406, 406, 406, 409, 412, 421, 427, 440, 440, 441, 441, 444, 447, 482, 482, 486, 486, 505, 505, 506, 506, 531, 552, 574, 576, 576, 580, 580, 586, 586, 588, 590, 590, 595, 595, 595, 595, 608, 611, 673, 674, 685, 690, 692, 704], "ζ = 1/2": [53, 53, 53, 53, 99, 99, 161, 161, 161, 161, 228, 228, 245, 245, 257, 257, 257, 257, 286, 286, 286, 286, 290, 290, 309, 309, 319, 319, 319, 319, 344, 344, 344, 344, 362, 362, 362, 362, 395, 395, 395, 395, 401, 401, 404, 404, 404, 404, 411, 411, 418, 418, 441, 441, 441, 441, 448, 448, 484, 484, 484, 484, 505, 505, 505, 505, 540, 540, 577, 577, 577, 577, 582, 582, 588, 588, 588, 588, 595, 595, 595, 595, 610, 610, 675, 675, 690, 690, 701, 701]}}, "density_of_states": {"bin_width_cm-1": 40, "percent_of_modes": [0, 0, 1, 3, 5, 8, 7, 6, 8, 12, 9, 6, 7, 9, 6, 5, 6, 2]}, "mean_frequency_cm-1": 407, "mean_frequency_by_element_cm-1": {"Cr": 308, "V": 298, "O": 475}, "debye_temperature_of_the_mean_frequency_K": 780, "widest_gap_cm-1": 0, "zero_point_energy_meV_per_atom": 75.6, "vibrational_free_energy_meV_per_atom": {"50 K": 76, "100 K": 75, "200 K": 70, "298 K": 59, "600 K": -11, "1000 K": -157}, "vibrational_entropy_J_per_K_mol_atoms": {"50 K": 0.3, "100 K": 2.0, "200 K": 8.0, "298 K": 14.3, "600 K": 28.9, "1000 K": 40.9}, "isochoric_heat_capacity_J_per_K_mol_atoms": {"50 K": 0.9, "100 K": 4.7, "200 K": 13.2, "298 K": 18.0, "600 K": 22.8, "1000 K": 24.2}, "isochoric_specific_heat_at_298_K_J_per_g_K": 0.596, "mean_on_site_force_constant_N_per_m": {"Cr": 337, "V": 310, "O": 230}, "rms_displacement_along_one_axis_at_298_K_Å": {"Cr": 0.055, "V": 0.056, "O": 0.066}, "rms_displacement_along_one_axis_at_0_K_Å": {"Cr": 0.036, "V": 0.036, "O": 0.051}, "rms_displacement_by_axis_at_298_K_Å": {"Cr": {"c": 0.056, "perpendicular to c": 0.054}, "V": {"c": 0.056, "perpendicular to c": 0.056}, "O": {"c": 0.068, "perpendicular to c": 0.065}}}, "structure": {"cell": {"a": 4.987, "c": 13.743}, "sites": [["Cr", "4d", "1/3", "2/3", 0.0134], ["Cr", "4d", "1/3", "2/3", 0.3186], ["V", "4c", 0, 0, 0.1491], ["O", "6f", 0.3064, 0, 0.25], ["O", "12g", 0.0268, 0.3635, 0.9174]], "relaxed_in": "r²SCAN+U (U = 1 eV on Cr and 1 eV on V)", "starting_structure": "a calculated one from the Alexandria database"}, "ground_state": {"method": "r²SCAN+U", "program": "dft", "energy_above_hull_meV_per_atom": 8, "magnetic_order": "antiferromagnetic"}, "notes_on_the_results": {"notes": ["The optical frequencies at Γ are without the shift of the longitudinal modes, which takes none above the highest.", "The zone's boundary is listed only where a wave doubles the cell. The softest mode there has 46% of its kinetic energy on Cr, 32% on O and 22% on V, and moves the atoms mostly perpendicular to c.", "The spectrum has no gap wider than 6 cm⁻¹.", "The forces are those of its calculated antiferromagnetic order at 0 K."]}, "run_times": {"this_property": ["r²SCAN+U single point, 71 runs (spin-polarised): from 43 s (30 atoms, 192 k-points) to 8.9 min (60 atoms, 96 k-points) on 16 vCPUs (AMD EPYC), summing to 6.3 h.", "PBEsol+U single point, 2 runs (30 atoms, 36 k-points, spin-polarised): 23 s each on 4 vCPUs (AMD EPYC).", "PBEsol+U single point (30 atoms, 144 k-points, spin-polarised): 19 s on 16 vCPUs (AMD EPYC).", "PBEsol+U search for the lowest filling of the orbitals (30 atoms, 9 k-points, spin-polarised, light settings): 62 s on 4 vCPUs (AMD EPYC).", "PBEsol+U relaxation (30 atoms, 36 k-points, spin-polarised, 6 steps): 20 s on 16 vCPUs (AMD EPYC).", "PBEsol+U single point with band energies, 2 runs (30 atoms, 144 k-points, spin-polarised): 31 s (bands at 36 k-points) and 44 s (bands at 51 k-points) on 16 vCPUs (AMD EPYC).", "PBEsol+U DFPT permittivity and Born charges with their ground state (30 atoms, 144 k-points, further k-points of its own for the field's response, spin-polarised): 2.2 min on 16 vCPUs (AMD EPYC).", "phonopy, phonon spectrum and thermal properties from given force constants (30 atoms): 9 s on 4 vCPUs (AMD EPYC).", "phonopy, phonon density of states from given force constants (30 atoms): 5 s on 4 vCPUs (AMD EPYC).", "phonopy, phonon dispersion from given force constants (30 atoms): 2 s on 4 vCPUs (AMD EPYC).", "Together these used 102 vCPU-hours."]}}